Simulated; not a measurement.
{"formula": "SrTa2O6", "space_group": "P-31m", "property": "relaxed structure and formation energy", "method": {"name": "r²SCAN", "program": "dft", "known_error": "On oxides and halides in our tests, it missed measured formation enthalpies by 0.07 eV per atom and volumes by 1% on average. Its competing phases and elements may have used one too. Put on one zero, their energies agreed within 0.13 meV per atom in nine of ten, but about one magnetic run in fifty ended in another state."}, "notes": ["A learned potential took the relaxation's first steps, and DFT finished it. No distortion of lower symmetry was looked for, except any that an order of spins or orbitals brings, so the crystal may be unstable against one.", "The values with spin–orbit coupling rest on a further run, with no atom moved. All the others leave it out.", "The hull is built from a list of measured and predicted phases of these elements, in the same method. Most of those were relaxed by a learned potential and then loosely by DFT, which in a few left the potential's cell as it was.", "In our tests the cohesive energies of 22 transition metals missed by 0.4 eV per atom on average, and a compound carries its elements' errors in proportion.", "The formation energy is relative to fcc Sr (ferromagnetic in r²SCAN, unlike the real metal; the moments lower that metal by about 8 meV per Sr atom), bcc Ta and O₂ molecules.", "In a wide-gap oxide of Ti, V, Nb, Ta, Mo or W, the gap in r²SCAN is typically 0 to 15% below the measured edge of absorption, by our tests."], "structure": {"cell": {"a": 5.314, "c": 5.305}, "sites": [["Sr", "1a", 0, 0, 0], ["Ta", "2d", "1/3", "2/3", 0.5], ["O", "6k", 0.3817, 0, 0.2934]], "relaxed_in": "r²SCAN", "before_relaxation": {"source": "a calculated one from the Alexandria database", "space_group": "P-31m", "cell": {"a": 5.358, "c": 5.375}, "sites": [["Sr", "1a", 0, 0, 0], ["Ta", "2d", "1/3", "2/3", 0.5], ["O", "6k", 0.3809, 0, 0.2942]]}}, "values": {"formation_energy_eV_per_atom": -3.26, "energy_above_hull_meV_per_atom": 36, "cohesive_energy_eV_per_atom": 7.12, "band_gap_eV": 4.95, "gap_is_direct": true, "least_direct_gap_eV": 4.95, "density_g_per_cm3": 6.98, "volume_Å3_per_atom": 14.42, "magnetic_order": "none", "formation_energy_with_spin_orbit_eV_per_atom": -3.257, "band_gap_with_spin_orbit_eV": 4.9, "least_direct_gap_with_spin_orbit_eV": 4.92, "dimensions_of_bonding": 3, "is_polar": false, "nearest_neighbours_Å": {"Ta–O": 1.99, "Sr–O": 2.56}, "neighbours": {"Sr": "6 O at 2.56 Å [SrO₆ octahedron, angles 87 to 93°]", "Ta": "6 O at 1.99 Å [TaO₆ octahedron, angles 79 to 97°]", "O": "2 Ta at 1.99 Å (101° apart) and 1 Sr at 2.56 Å"}, "shortest_distances_of_other_pairs_Å": {"Ta–Ta": 3.07}, "lowest_mixture_of_other_formulas": [{"formula": "SrTa4O11", "space_group": "P6_322", "share_of_atoms": 0.593, "formation_energy_eV_per_atom": -3.221, "structure_is_from": "the Materials Project"}, {"formula": "Sr2Ta2O7", "space_group": "Cmcm", "share_of_atoms": 0.407, "formation_energy_eV_per_atom": -3.331, "structure_is_from": "the Materials Project"}], "energy_above_that_mixture_meV_per_atom": 5}, "measured": ["Measured on SrTa2O6 (orthorhombic, Pnma): band gap 4.4 eV.", "Measured on SrTa2O6 (Pnma): band gap 4.4 eV (powder, diffuse-reflection absorption spectroscopy).", "Measured on SrTa2O6 (Pnma): volume 13.12 Å³/atom (diffraction)."], "notes_on_the_results": {"notes": ["Through its 6 O, Sr shares corners with 12 Ta. Through its 6 O, Ta shares edges with 3 Ta, and corners with 6 Sr.", "The crystal lies 36 meV per atom above another structure of this formula, a measured one (COD 1534928) in space group Pnma. That structure has a formation energy of −3.296 eV per atom and 13.2 Å³ per atom, and is listed with 36 atoms in its primitive cell. On its own mesh of k-points, that structure's gap is 3.8 eV in r²SCAN.", "No moments survive from a start with parallel spins.", "The band gap is direct, at M. The valence bands are as high at Γ, to within 0.01 eV."]}, "run_times": {"relaxation_and_ground_state": ["The learned potential PET-MAD, first guess at the structure, which DFT may not use (9 atoms): 13 s on 4 vCPUs (AMD EPYC).", "r²SCAN single point, 3 runs (9 atoms): from 5 s (4×4×4 k-mesh) to 10 s (7×7×7 k-mesh) on 4 vCPUs (AMD EPYC), summing to 23 s.", "r²SCAN relaxation (9 atoms, 81 k-points, 6 steps): 9 s on 4 vCPUs (AMD EPYC).", "r²SCAN single point with band energies, 2 runs (9 atoms, 81 k-points): 7 s (bands at 9 k-points) and 11 s (bands at 66 k-points) on 4 vCPUs (AMD EPYC).", "r²SCAN+SOC single point with band energies (9 atoms, 4×4×4 k-mesh, bands at 9 k-points): 12 s on 4 vCPUs (AMD EPYC).", "Together these used 5.0 vCPU-minutes."]}}